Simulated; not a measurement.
{"formula": "Co2Al3", "space_group": "I4/mmm", "property": "optical response and colour of a metal", "method": {"name": "r²SCAN", "program": "dft", "known_error": "In our tests on 21 metals, its reflectance near 633 nm missed the measured one by 4 percentage points in the median, but by 19 to 28 in copper, TiN and AuAl₂, and in an earlier test by 38 in VN."}, "notes": ["The spectrum is that of independent particles, without local fields or spin–orbit coupling. The free electrons' damping isn't calculated, but taken as 0.1 eV. The transitions between bands are smeared by 0.1 eV, and their lifetimes, which would smooth peaks and dips, are left out.", "A reflectance is a flat surface's at normal incidence, and the colour is that of its mirror reflection in daylight. They and ε are means over polarisations. The film is free-standing and has that mean ε, and the sunlight is AM1.5G. The sphere is far smaller than the wavelength, and a value for a range is a mean over photon energy.", "These are the figures of the magnetic order that is given, and can change much with that order. The plasma energy and colour can be far off if the moments are false.", "The lowest plasmon is taken as the first energy at which ε₁ rises through zero with an ε₂ under 2, or under 5 if that zero is sharp. The strongest peak of energy loss can lie far higher. Over 8 eV ε₁ often grazes zero, so the plasmon can be many eV wide, and another zero could have counted. Its energy hasn't been tested against measurement.", "The remaining notes are on the crystal's structure and ground state.", "r²SCAN puts the magnetic metals Cr, Fe and Co too low in energy beside many of their compounds, so one that has been made can seem unstable, most of all where that element is among its competing phases.", "r²SCAN can give a metal moments that are too large, or that the real one lacks, and can choose the wrong order."], "caution": "The crystal's structure or ground state is in some doubt; see the notes after the results.", "structure": {"cell": {"a": 2.949, "c": 14.02}, "sites": [["Co", "4e", 0, 0, 0.3981], ["Al", "2a", 0, 0, 0], ["Al", "4e", 0, 0, 0.1899]], "relaxed_in": "r²SCAN", "starting_structure": "a calculated one from the Alexandria database"}, "values": {"unscreened_plasma_energy_of_free_electrons_eV": 3.74, "least_unscreened_plasma_energy_over_polarisations_eV": 1.46, "polarisation_of_plasmon_and_onset": "across c", "lowest_plasmon_eV": 19.68, "interband_onset_eV": null, "reflectance_percent": {"450 nm": 47, "550 nm": 46, "633 nm": 45, "650 nm": 44}, "permittivity_at_633_nm": {"ε1": 9.9, "ε2": 16}, "interband_ε2": {"0.5 eV": 21, "0.75 eV": 12, "1 eV": 15, "1.25 eV": 18, "1.5 eV": 17, "2 eV": 16, "3 eV": 15, "5 eV": 16}, "colour_CIELAB": {"L*": 74, "a*": -2, "b*": 0, "C*": 2}, "sunlight_absorbed_by_an_opaque_piece_percent": 51, "daylight_through_a_10_nm_film_percent": 25, "width_of_hyperbolic_range_eV": 0.0, "absorption_of_a_small_sphere_in_water_um2_per_um3": {"400 to 700 nm": 11, "700 to 1350 nm": 6.0}, "mean_interband_ε2_from_800_to_2500_nm": 16}, "ground_state": {"method": "r²SCAN", "program": "dft", "energy_above_hull_meV_per_atom": 19, "magnetic_order": "antiferromagnetic", "kind_of_order_is_decided_in_this_method": false}, "notes_on_the_results": {"notes": ["The free electrons' plasma energy is 3.74 eV (4.5 across c and 1.5 along c). The plasmon is given for light polarised across c, where the crystal conducts best. That polarisation's ε₁ first rises through zero at 1.02 eV, but with an ε₂ of 14 that is too damped to count as a plasmon. The lowest zero that is sharp, or has little loss, is the plasmon at 19.68 eV.", "Up to 8 eV, the mean ε₂ of the transitions between bands has local peaks of 18 at 2.4 eV and 16 at 5.0 eV. For light polarised across c, the ε₂ of the transitions between bands is already over 1 at 0.3 eV, the lowest energy that is looked at, so no onset is given. A clear window, in which it stays under 1 just above the plasmon, is looked for only where the plasmon lies under 5 eV.", "At 633 nm, depending on the polarisation, it reflects 43% across c and 47% along c, a contrast of 4 points.", "The absorption of a small sphere of it in water has no strong, clear peak between 0.5 and 5 eV, but rises to 31 μm² per μm³ by 5 eV. The sphere's plasmon needs ε₁ near −3.5 and a small ε₂.", "From 0.3 eV, the lowest energy that is looked at, to 1.01 eV, ε₁ is negative for one polarisation and positive for another, and that is the widest of several such stretches. But to count as hyperbolic it has to be larger in size than ε₂ in both, and no such range is 0.05 eV wide. Within that stretch it comes nearest at 0.44 eV, where ε is −102 + 43i across c and 29 + 30i along c.", "The remaining notes are on the crystal's structure and ground state.", "The magnetic order is undecided, since the lowest states are too close to rank with confidence."]}, "run_times": {"this_property": ["r²SCAN single point with independent-particle optics (10 atoms, 800 k-points, 60 empty bands, spin-polarised): 7.7 min on 16 vCPUs (AMD EPYC)."]}}